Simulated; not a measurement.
{"formula": "Ba2In2O5", "space_group": "Ima2", "property": "infrared spectrum", "method": {"name": "r²SCAN, from the harmonic vibrations at Γ and the Born charges", "program": "dft", "known_error": "In our tests of r²SCAN on 200 measured infrared and Raman lines of 41 crystals, half of the frequencies were within 1.6% and nine in ten within 7%, soft ones worst, but no intensity was compared with a measurement."}, "notes": ["By symmetry, the optical modes are 12A2, seen in Raman spectra alone; and 13A1 + 12B1 + 14B2, seen in both Raman and infrared spectra.", "The lines are at their harmonic, transverse frequencies. Stability away from Γ wasn't calculated. Only some are described one by one, mostly the strongest. Intensities are areas, averaged over directions and for a mole of the formula as it's written. A relative one has the largest as 100, and is null where symmetry forbids the line. Brackets give the direction of the field that is absorbed. Only the main shares of the kinetic energy are given. A line with no motion named may still stretch bonds.", "The remaining notes are on the crystal's structure and ground state.", "The gap of an oxide of Zn, Cd, In or tetravalent Sn in r²SCAN is often half the real one."], "caution": "Some of these results are doubtful; see the notes after them.", "values": {"infrared_active_lines": 39, "strongest_line_cm-1": 273, "its_intensity_km_per_mol": 829, "total_intensity_km_per_mol": 5927, "highest_polar_longitudinal_frequency_cm-1": 630, "lines": [{"frequency_cm-1": 80, "symmetry": "A1 (∥ c)", "relative_intensity": 4, "raman_active": true, "kinetic_energy": "In 50%, Ba 35%, O 16%"}, {"frequency_cm-1": 190, "symmetry": "A1 (∥ c)", "relative_intensity": 34, "raman_active": true, "kinetic_energy": "O 74%, In 23%"}, {"frequency_cm-1": 243, "symmetry": "B2 (∥ b)", "relative_intensity": 93, "raman_active": true, "kinetic_energy": "O 88%"}, {"frequency_cm-1": 250, "symmetry": "A1 (∥ c)", "relative_intensity": 62, "raman_active": true, "kinetic_energy": "O 90%"}, {"frequency_cm-1": 253, "symmetry": "B1 (∥ a)", "relative_intensity": 54, "raman_active": true, "kinetic_energy": "O 64%, In 32%"}, {"frequency_cm-1": 273, "symmetry": "B1 (∥ a)", "relative_intensity": 100, "raman_active": true, "kinetic_energy": "O 79%, In 17%"}, {"frequency_cm-1": 509, "symmetry": "B2 (∥ b)", "relative_intensity": 46, "raman_active": true, "kinetic_energy": "O 95%", "motion": "stretches In–O"}, {"frequency_cm-1": 529, "symmetry": "A1 (∥ c)", "relative_intensity": 51, "raman_active": true, "kinetic_energy": "O 94%", "motion": "stretches In–O"}, {"frequency_cm-1": 559, "symmetry": "B1 (∥ a)", "relative_intensity": 77, "raman_active": true, "kinetic_energy": "O 87%", "motion": "stretches In–O"}, {"frequency_cm-1": 643, "symmetry": "A2", "relative_intensity": null, "raman_active": true, "kinetic_energy": "O 98%", "motion": "stretches In–O"}], "all_absorbing_lines_cm-1": [80, 82, 88, 94, 96, 104, 112, 124, 130, 131, 134, 140, 147, 159, 164, 172, 178, 190, 209, 218, 230, 243, 250, 253, 264, 273, 274, 285, 323, 352, 361, 382, 509, 529, 543, 544, 559, 590, 626], "their_relative_intensities": [4, 0, 0, 0, 3, 0, 0, 0, 1, 0, 21, 2, 13, 13, 1, 3, 3, 34, 1, 0, 5, 93, 62, 54, 26, 100, 7, 1, 16, 0, 13, 2, 46, 51, 29, 29, 77, 0, 2]}, "structure": {"cell": {"a": 16.709, "b": 6.135, "c": 5.983}, "sites": [["Ba", "8c", 0.1089, 0.0152, 0], ["In", "4a", 0, 0, 0.4952], ["In", "4b", 0.25, 0.5632, 0.0263], ["O", "4b", 0.25, 0.6332, 0.3686], ["O", "8c", 0.008, 0.7459, 0.2488], ["O", "8c", 0.1371, 0.0537, 0.4741]], "relaxed_in": "r²SCAN", "starting_structure": "a calculated one from the Materials Project"}, "ground_state": {"method": "r²SCAN", "program": "dft", "energy_above_hull_meV_per_atom": 1, "magnetic_order": "none"}, "notes_on_the_results": {"notes": ["The second strongest line, at 243 cm⁻¹, is 93% as strong as the strongest, so a small error could make them change places.", "The Born charges, as means over directions and each element's atoms, are 2.64 for Ba, 3.15 for In and −2.32 for O.", "The remaining notes are on the crystal's structure and ground state.", "Learned potentials relaxed some other structures of this formula and put them higher, and DFT didn't calculate them, so one may still be lower."]}, "run_times": {"this_property": ["r²SCAN DFPT Γ-point phonons, permittivity and Born charges with their ground state (18 atoms, 72 k-points, 256-point k-mesh for the field's response in a reduced basis): 26 min on 16 vCPUs (AMD EPYC)."]}}